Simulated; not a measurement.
{"formula": "CaP7", "space_group": "P2_1/c", "property": "Seebeck coefficient against doping and temperature", "of": {"carriers": "holes"}, "method": {"name": "Boltzmann equation at a constant relaxation time, on HSE06's bands with spin–orbit coupling, as our own script fitted them to its levels and r²SCAN's", "program": "The DFT code and BoltzTraP2 26.3.1", "known_error": "In our only tests with gaps over 1 eV in r²SCAN, on three oxides and TiCoSb, whose gaps reach 2.2 eV, it fell short of all 14 measured coefficients, typically by a third. Our checks add no k-points between the lines that a note describes, so a value can occasionally be off by several times what they show, above all where many bands cross near an edge, as in a supercell."}, "notes": ["Each mass is that of one parabolic band with as many holes and the same conductivity or Seebeck coefficient.", "The values without an axis are for grains of all orientations side by side. In so low a symmetry the axes are the conductivity's principal ones, which are found anew at each doping and temperature.", "While one sign of carrier conducts, the coefficient depends on how the relaxation time changes with energy, and not on its length. The second set of values has scattering in proportion to the density of states, which in doped crystals missed measurements by more, nearly always falling short, and sometimes had the wrong sign.", "The highest power factor is sought among the dopings of 10¹⁷ to 10²¹ per cm³ that give the coefficient the carriers' own sign, and leave the Fermi level within 0.5 eV of the gap.", "Doping only moves the Fermi level in the static crystal's bands, which is crude at 10²¹ per cm³. Phonon drag and polarons are left out, and whether the crystal can be so doped or so heated isn't calculated.", "The remaining notes are on the crystal's structure and ground state.", "The gap in r²SCAN is typically 20 to 30% too narrow, by our tests."], "structure": {"cell": {"a": 10.416, "b": 5.698, "c": 13.187, "beta": 122.76}, "sites": [["Ca", "4e", 0.2411, 0.1054, 0.2769], ["P", "4e", 0.0002, 0.5395, 0.9173], ["P", "4e", 0.0437, 0.2014, 0.8636], ["P", "4e", 0.2153, 0.0514, 0.0404], ["P", "4e", 0.223, 0.702, 0.9715], ["P", "4e", 0.3613, 0.5886, 0.2754], ["P", "4e", 0.4193, 0.5608, 0.1388], ["P", "4e", 0.4252, 0.2146, 0.0666]], "relaxed_in": "r²SCAN", "starting_structure": "a guess, made by putting other elements into another crystal's structure, and relaxing or resizing it with learned potentials"}, "values": {"net_doping_per_cm3": [1e+18, 1e+19, 1e+20, 1e+21], "seebeck_coefficient_microvolt_per_K": {"300 K": [575, 378, 193, 51], "600 K": [663, 465, 270, 99], "900 K": [709, 511, 314, 128]}, "seebeck_coefficient_with_scattering_by_density_of_states_microvolt_per_K": {"300 K": [510, 315, 145, 13], "600 K": [610, 412, 220, 48], "900 K": [657, 460, 263, 79]}, "seebeck_coefficient_by_axis_microvolt_per_K": {"best conducting": {"300 K": [572, 375, 200, 38], "600 K": [659, 461, null, 122], "900 K": [726, 528, 332, 147]}, "second": {"300 K": [584, 387, 192, 67], "600 K": [674, 476, null, 77], "900 K": [696, 497, 300, 107]}, "third": {"300 K": [560, 363, 176, 44], "600 K": [642, 444, 249, 82], "900 K": [689, 491, 295, 113]}}, "conductivity_over_relaxation_time_1e18_per_ohm_m_s": {"300 K": [0.024, 0.24, 2.3, 18], "600 K": [0.02, 0.2, 2.0, 16], "900 K": [0.017, 0.17, 1.7, 14]}, "conductivity_over_relaxation_time_by_axis_1e18_per_ohm_m_s": {"best conducting": {"300 K": [0.03, 0.3, 3.0, 24], "600 K": [0.027, 0.27, 2.6, 24], "900 K": [0.024, 0.24, 2.4, 22]}, "second": {"300 K": [0.03, 0.3, 2.9, 23], "600 K": [0.027, 0.27, 2.6, 20], "900 K": [0.022, 0.22, 2.1, 16]}, "third": {"300 K": [0.011, 0.11, 0.98, 5.8], "600 K": [0.008, 0.079, 0.76, 5.2], "900 K": [0.0061, 0.061, 0.59, 4.4]}}, "undoped_seebeck_coefficient_microvolt_per_K": {"900 K": -224}, "undoped_seebeck_coefficient_with_scattering_by_density_of_states_microvolt_per_K": {"900 K": -518}, "undoped_seebeck_coefficient_by_axis_microvolt_per_K": {"best conducting": {"900 K": -204}, "second": {"900 K": null}, "third": {"900 K": -370}}, "undoped_conductivity_over_relaxation_time_1e18_per_ohm_m_s": {"900 K": 0.00037}, "undoped_conductivity_over_relaxation_time_by_axis_1e18_per_ohm_m_s": {"best conducting": {"900 K": 0.00044}, "second": {"900 K": 0.00043}, "third": {"900 K": 0.00025}}, "undoped_carriers_of_each_sign_per_cm3": {"900 K": 8400000000000000.0}, "fermi_level_below_the_valence_band_top_eV": {"300 K": [-0.11, -0.04, 0.03, 0.17], "600 K": [-0.27, -0.15, -0.03, 0.15], "900 K": [-0.46, -0.29, -0.1, 0.12]}, "conductivity_mass_in_electron_masses": {"300 K": [1.2, 1.2, 1.2, 1.6], "600 K": [1.4, 1.4, 1.4, 1.7], "900 K": [1.6, 1.6, 1.7, 2.0]}, "seebeck_mass_in_electron_masses": {"300 K": [1.9, 1.9, 1.9, 1.7], "600 K": [1.9, 1.9, 1.9, 1.8], "900 K": [1.8, 1.8, 1.8, 1.6]}, "highest_power_factor_over_relaxation_time_1e10_W_per_m_K2_s": {"300 K": 9.0, "600 K": 19, "900 K": 26}, "doping_at_that_power_factor_per_cm3": {"300 K": 2e+20, "600 K": 4e+20, "900 K": 5e+20}, "seebeck_coefficient_at_that_power_factor_microvolt_per_K": {"300 K": 151, "600 K": 163, "900 K": 175}, "gap_of_these_bands_eV": 1.62}, "ground_state": {"method": "r²SCAN", "program": "dft", "energy_above_hull_meV_per_atom": 0, "magnetic_order": "none"}, "notes_on_the_results": {"notes": ["The bands are r²SCAN's, corrected by a fit to HSE06's own levels at 34 k-points. Near the edges the fit misses a point that is left out of it by about 3 meV, on average.", "The bands have a gap of 1.62 eV, against a gap of 1.19 eV in r²SCAN with spin–orbit coupling.", "Within 0.3 eV of their top, the valence bands have maxima at a point near k = (0.03, 0, −0.42) (2 valleys) and at the zone-boundary point k = (0, 0.5, 0) (one valley, 0.26 eV lower). Here k is in the reciprocal axes of the conventional cell. Valleys with a barrier of under 15 meV between them count as one. Where two bands cross, the interpolation can make the crossing look like a valley.", "The sums count the calculated bands' states within 1.2 eV of the band edges, with BoltzTraP2's limit on the Fermi function's argument (fd._FD_XMAX) set to 60. For the second set, our script finds the mean squared velocity at each energy in bins of 0.005 meV, on up to eight randomly shifted k-meshes.", "BoltzTraP2 interpolated the bands from 2,169 k-points that symmetry leaves distinct, and misses further points near the edges by about 1 meV. The crystal's lattice planes lie up to 11.1 Å apart, so each k-point near a band edge was put on a line of 16 across the zone, at right angles to those planes. As a check, the sums were repeated with lines of half as many, and with a Fourier series that is smoother from one line to the next, each time with other random shifts. That changes the given tables of Seebeck coefficients and conductivities by 4% or less, with a coefficient's size taken as at least 86 μV/K and at most 500. Any that it changes by over 5%, or doesn't give, is null, as is an axis's coefficient wherever its conductivity is. So is any mass or power factor that rests on one, or itself changes by over 10%, or whose best doping isn't settled.", "The undoped values hang on the gap, and the coefficient above all on the assumption that electrons and holes have the same relaxation time. At 900 K they hold only for a perfect crystal, since a real one's defects can outnumber so few carriers. At 300 and 600 K so few carriers cross the gap that they aren't given."]}, "run_times": {"this_property": ["r²SCAN+SOC single point with band energies, 8 runs (32 atoms, 18 k-points): from 24 s (bands at 4 k-points) to 2.5 min (bands at 74 k-points) on 16 vCPUs (Intel Xeon), summing to 11 min.", "Gaussian-process model of a hybrid's correction to the bands, 3 runs: 3 s each on 4 vCPUs (AMD EPYC), summing to 9 s.", "HSE06+SOC single point with band energies, 4 runs (32 atoms, 9 k-points, light settings): from 3.0 min to 4.8 min (both of those: bands at 9 k-points) on 32 vCPUs (Intel Xeon), summing to 15 min.", "r²SCAN+SOC single point with band energies, 25 runs (32 atoms, 18 k-points): from 1.7 min (bands at 75 k-points) to 18 min (bands at 76 k-points) on 16 vCPUs (Intel Xeon), summing to 1.8 h.", "BoltzTraP2, band interpolation and Boltzmann transport, 3 runs (32 atoms, 20 bands): from 29 s (1,093 irreducible k-points) to 43 s (2,169 irreducible k-points) on 4 vCPUs (Intel Xeon), summing to 1.7 min.", "BoltzTraP2, band interpolation and search for valleys (32 atoms, 20 bands, 284 irreducible k-points): 2 s on 4 vCPUs (Intel Xeon).", "Together these used 40 vCPU-hours."]}}